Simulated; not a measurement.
{"formula": "MoAs2", "space_group": "C2/m", "property": "surface energy and work function", "of": {"face": "(0 0 1)", "termination": "As, with Mo at 1.80 Å beneath it as cut"}, "method": {"name": "r²SCAN on a slab", "program": "dft", "known_error": "In our r²SCAN tests, work functions were 0.2 eV too low on average and up to 0.7 (37 faces of 16 crystals), and five elements' mean surface energies within 21% of measurement; compounds' are untested."}, "notes": ["The surface stress is rough: in our test on one face of a metal, it went from 0.8 to 1.9 N/m with the mesh and the thickness.", "The cut breaks 19.9 As–As (2.44 to 2.74 Å) and 13.3 Mo–As (2.59 Å) bonds per nm², for the two new faces together.", "The slab is bare and stoichiometric. A learned potential (PET-OMat) chose its cut and starting positions, from which r²SCAN relaxed it. A reconstruction may have been missed, and no other thickness was tried."], "caution": "The crystal's structure or ground state is in some doubt; see the notes after the results.", "structure": {"cell": {"a": 9.066, "b": 3.328, "c": 7.74, "beta": 119.33}, "sites": [["Mo", "4i", 0.1543, 0, 0.2022], ["As", "4i", 0.1457, 0, 0.5316], ["As", "4i", 0.4031, 0, 0.1049]], "relaxed_in": "r²SCAN", "starting_structure": "a measured one from the Crystallography Open Database", "slab": {"atoms": 12, "thickness_A": 13.5, "surface_cell": {"a": 3.33, "b": 4.83, "gamma": 110.2}}}, "values": {"surface_energy_J_per_m2": 1.24, "work_function_eV": 5.08, "tensile_surface_stress_averaged_over_directions_N_per_m": 2.6, "outer_atoms_move_out_from_slab_middle_A": {"As": -0.38}}, "ground_state": {"method": "r²SCAN", "program": "dft", "energy_above_hull_meV_per_atom": 0, "magnetic_order": "none"}, "notes_on_the_results": {"notes": ["The remaining notes are on the crystal's structure and ground state.", "The crystal's relaxation began in space group C2 with 6 atoms in the primitive cell, and ended within 0.03 Å of the higher symmetry of space group C2/m.", "Learned potentials relaxed some other structures of this formula and put them higher, and DFT didn't calculate them, so one may still be lower."]}, "run_times": {"this_property": ["The learned potential PET-OMat, first guess at the structure, which DFT may not use (6 atoms): 9 s on 4 vCPUs (AMD EPYC).", "The learned potential PET-OMat, screening and relaxations of candidate slabs, 3 runs (at most 112 atoms): from 25 s (1 face) to 2.2 min (13 faces) on 16 vCPUs, summing to 3.0 min.", "r²SCAN relaxation in a fixed cell, 3 runs (cell with vacuum): from 18 s (12 atoms, 121 k-points, 7 steps) to 53 s (18 atoms, 66 k-points, 6 steps) on 16 vCPUs (Intel Xeon), summing to 1.7 min.", "r²SCAN single point, 6 runs: from 12 s (12 atoms, 289 k-points, cell with vacuum) to 57 s (6 atoms, 2,261 k-points) on 16 vCPUs, summing to 3.3 min.", "Together these used 2.2 vCPU-hours.", "These runs were for 3 cuts of its faces together."]}}